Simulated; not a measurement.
{"formula": "CeNi4Si", "space_group": "Cmmm", "property": "surface energy and work function", "of": {"face": "(1 1 0)", "terminations": ["CeNi, with Ni at 1.44 Å beneath it as cut", "Ni, with NiSi at 0.69 Å beneath it as cut"]}, "method": {"name": "r²SCAN on a slab", "program": "dft", "known_error": "In our r²SCAN tests, work functions were 0.2 eV too low on average and up to 0.7 (37 faces of 16 crystals), and five elements' mean surface energies within 21% of measurement; compounds' are untested."}, "notes": ["The slab has no spin, so any moment that Ce or Ni would take up at the face is left out.", "The surface stress is rough: in our test on one face of a metal, it went from 0.8 to 1.9 N/m with the mesh and the thickness.", "The cut breaks 26.3 Ce–Ni (2.73 to 3.11 Å), 21.1 Ni–Ni (2.46 to 2.89 Å), 10.5 Ce–Si (3.21 Å) and 5.3 Ni–Si (2.38 Å) bonds per nm², for the two new faces together.", "The slab's two sides differ, so its energy and stress are their means, and any pair of numbers is in the order of the terminations.", "The slab is bare and stoichiometric. A learned potential (PET-OMat) chose its cut and starting positions, from which r²SCAN relaxed it, with its middle held. A reconstruction may have been missed, and no other thickness was tried.", "The remaining notes are on the crystal's structure and ground state.", "r²SCAN leaves the 4f electron of trivalent Ce at the Fermi level, which can make an insulator a metal. A partly filled 4f shell has several states in r²SCAN, and a calculation can end in one that is up to 0.1 eV per atom above the lowest."], "values": {"mean_surface_energy_J_per_m2": 1.88, "work_function_eV": [3.31, 4.7], "mean_tensile_surface_stress_averaged_over_directions_N_per_m": 2.1, "outer_atoms_move_out_from_slab_middle_A": [{"Ni": -0.1, "Ce": 0.01}, {"Ni": -0.28}]}, "structure": {"cell": {"a": 5.031, "b": 8.079, "c": 3.991}, "sites": [["Ce", "2a", 0, 0, 0], ["Ni", "4f", 0.25, 0.25, 0.5], ["Ni", "4i", 0, 0.3383, 0], ["Si", "2c", 0.5, 0, 0.5]], "relaxed_in": "r²SCAN", "starting_structure": "a calculated one from the Materials Project", "slab": {"atoms": 24, "thickness_A": 17.1, "surface_cell": {"a": 3.99, "b": 4.76, "gamma": 90.0}}}, "ground_state": {"method": "r²SCAN", "program": "dft", "energy_above_hull_meV_per_atom": 0, "magnetic_order": "none"}, "run_times": {"this_property": ["The learned potential PET-OMat, first guess at the structure, which DFT may not use (6 atoms): 12 s on 4 vCPUs (AMD EPYC).", "The learned potential PET-OMat, screening and relaxations of candidate slabs, 3 runs (at most 112 atoms): from 42 s (1 face) to 3.9 min (12 faces) on 16 vCPUs (AMD EPYC), summing to 5.4 min.", "r²SCAN relaxation in a fixed cell, 3 runs (24 atoms, cell with vacuum): from 31 s (80 k-points, 5 steps) to 97 s (80 k-points, 4 steps) on 16 vCPUs, summing to 3.3 min.", "r²SCAN single point, 5 runs: from 32 s (6 atoms, 2,618 k-points) to 1.8 min (24 atoms, 168 k-points, cell with vacuum) on 16 vCPUs (Intel Xeon), summing to 5.0 min.", "r²SCAN single point (6 atoms, 2,448 k-points): 40 s on 4 vCPUs (Intel Xeon).", "Together these used 3.7 vCPU-hours.", "These runs were for 3 cuts of its faces together."]}}